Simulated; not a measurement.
{"fragment": "Si2H6", "formula": "Si2H6", "face": "ScSi(010)", "about": "Part of a network of reactions for the thermal atomic layer deposition of ScSi on itself. The slab was cut from the crystal at rev-vdW-DF2's lattice (a = 3.975, b = 9.870, c = 3.658 Å), and is 7.6 Å thick, with its lowest 50% of atoms held and Sc and Si outermost. In rev-vdW-DF2 it had the lowest surface energy of 26 endings of 9 low-index faces that aren't polar, each in its smallest cell, at chemical potentials midway between those of the film's equilibria with its two neighbouring solids. In rev-vdW-DF2's tests of this slab with Cl, CO and an adatom, a finer k-mesh than the energies' moved an energy of adsorption by up to 0.01 eV (0.6%), a wider cell (where the site was the same) by 0.007 eV (0.3%), and more held layers by 0.02 eV (1.1%), where the percentages are of those energies' mean size. Its low work function can bring the program's warning of density in the vacuum, but 7.5 Å more vacuum moved the energies of HN(CH₃)₂, CH₃ and Br by at most 0.001 eV (0.1% of their binding).", "method": "Plane-wave PAW DFT. rev-vdW-DF2 made the structures and vibrations, from starts that learned potentials proposed, and r²SCAN+rVV10, optB88-vdW and RPBE are single points on those structures. optB88-vdW is close kin to rev-vdW-DF2, so their agreement shows little, and RPBE has no dispersion, so it binds large fragments too weakly. A star marks what is adsorbed. Each fragment is alone in its cell on a clean face, where a film that grows is crowded and rough. Energies are electronic, with no zero-point energy unless they say so. The slab is Sc32Si32, with its lowest 32 atoms held, in a cell of 1.16 nm² by 25 Å, with a dipole correction. Its k-mesh is 2×2 shifted for structures and 3×3 for energies, which are extrapolated from a Gaussian smearing of 0.2 eV. Each energy had a search for lower electronic states. rev-vdW-DF2's also tested for a magnet, and the other methods have spin only where it found one. Free molecules and solids were relaxed in rev-vdW-DF2 too, in cells and meshes of their own, and each method has one cutoff for them and the slab. Atoms count as bonded within 1.22 times the sum of their covalent radii plus 0.1 Å, and hollows of different stacking aren't told apart. Wavenumbers are with the slab held still, so by the reduced mass the stretch of a bond to one of its atoms is too low, by up to about half where that atom is much the lighter.", "search": "The learned potential PET-MAD relaxed 40 starts, which were made by bringing the free molecule down onto the face, and as that could put its centre on the slab, 24 more that were docked. It then tried 16 changes to the lowest. Another learned potential relaxed 96 more starts. DFT relaxed 4 of the proposed structures.", "known_errors": ["Against 9 binding energies of H, O and small molecules on Ru, Rh and Ir, derived from measurements, the mean absolute error was 0.33 eV (29% of the mean size) in rev-vdW-DF2, 0.49 (43%) in r²SCAN+rVV10, 0.33 (29%) in optB88-vdW and 0.29 (25%) in RPBE. In rev-vdW-DF2, all of them were too strong. RPBE's error is mostly that of NH₃ and two alkanes, which it binds too weakly or not at all. In rev-vdW-DF2, 7 differences between them of over 0.2 eV (0.61 on average) were 25% off, and 100% had the right sign. So rev-vdW-DF2 missed our pass mark (0.2 eV and 25%, with differences under 50% off and 85% right in sign). Trends between faces are barely tested. No measured case had a halogen, a precursor or a large ligand, or was on Mo or a compound.", "A random 75 early fragments were searched again, about three times as hard and from another seed. In rev-vdW-DF2 that found a state over 0.1 eV lower (3% of a mean formation energy) in 6 of them, by at most 0.8 eV. The larger ones among them had had about 50 to 65 starts on PET-MAD, where later ones have 112."], "first_starts_that_became_something_else_on_PET-MAD": {"2 SiH3*": 1}, "adsorption_energy_eV": {"reaction": "Si2H6(g) → Si2H6*", "rev-vdW-DF2": -1.84, "r²SCAN+rVV10": -1.93, "optB88-vdW": -1.88, "RPBE": -0.96, "range": "0.97 eV, 59% of their mean size (0.09 eV without RPBE)", "signs": "agree"}, "formation_energy_eV": {"reaction": "2 SiH4(g) → Si2H6* + H2(g)", "rev-vdW-DF2": -1.73, "r²SCAN+rVV10": -1.8, "optB88-vdW": -1.75, "RPBE": -0.84, "range": "0.96 eV, 63% of their mean size (0.07 eV without RPBE)", "signs": "agree"}, "desorption": {"about": "Whole, by detailed balance with an ideal gas, assuming that every collision sticks with no barrier, on 15 sites a nm². It may react sooner. The adsorbate's atoms vibrate harmonically on a rigid slab, with imaginary modes and those under 50 cm⁻¹ raised to that, which understates the entropy of what is loosely bound.", "°C": [200, 300, 400], "rev-vdW-DF2_zero_point_change_on_adsorbing_eV": -0.04, "free_energy_of_adsorption_at_10_Pa_eV": {"rev-vdW-DF2": [-0.6, -0.33, -0.06], "r²SCAN+rVV10": [-0.68, -0.41, -0.14], "optB88-vdW": [-0.63, -0.36, -0.1], "RPBE": [0.28, 0.55, 0.82]}, "log10_rate_constant_per_s": {"rev-vdW-DF2": [-2.3, 1.1, 3.5], "r²SCAN+rVV10": [-3.2, 0.4, 2.9], "optB88-vdW": [-2.7, 0.8, 3.2], "RPBE": [7.0, 8.8, 10.1], "range": [10.2, 8.4, 7.2], "range_without_RPBE": [0.9, 0.7, 0.6]}}, "in_rev-vdW-DF2": {"bonded": "H to 1 Sc (×4); Si to 2 Sc", "bonds_to_the_slab_Å": {"H2–Sc(s)": [2.18], "H3–Sc(s)": [2.18], "Si5–Sc(s)": [2.75, 2.75], "H6–Sc(s)": [2.0], "H8–Sc(s)": [2.0]}, "own_bonds_Å": {"Si1–H2": 1.54, "Si1–H3": 1.54, "Si1–H4": 1.51, "Si1–Si5": 2.36, "Si5–H6": 1.72, "Si5–H7": 1.51, "Si5–H8": 1.72}, "bader_charge_e": -1.14, "bader_charges_e": {"Si1": 1.53, "H2": -0.71, "H3": -0.71, "H4": -0.64, "Si5": 1.33, "H6": -0.64, "H7": -0.65, "H8": -0.64}, "work_function_eV": {"clean": 2.93, "with_it": 3.67}, "d_band_centre_of_the_bonded_atoms_when_clean_eV": 1.38, "largest_move_of_a_slab_atom_Å": 0.17, "wavenumbers_cm-1": "87 103 148 175 248 344 399 434 489 503 579 644 746 766 957 989 1000 1157 1159 1241 1920 1920 2058 2082", "poses_and_their_eV_above_it_on_the_structures_mesh": [["H to 1 Sc (×4); Si to 2 Sc", 0.0], ["Si to 2 Sc; H to 1 Sc (×4); Si to 2 Sc and 1 Si", 0.06], ["Si to 2 Sc and 1 Si (×2); H to 1 Sc (×4)", 0.1], ["Si to 2 Sc (×2); H to 1 Sc (×4)", 0.13]], "structure_Å": "Si1 0.00 0.00 2.67; H2 -1.39 -0.38 2.13; H3 0.26 1.41 2.12; H4 -0.38 0.35 4.08; Si5 1.70 -1.56 2.20; H6 0.56 -2.84 2.07; H7 2.24 -2.05 3.53; H8 2.88 -0.31 2.06; Sc(s) -2.04 -0.58 0.06; Sc(s) 0.41 2.09 0.06; Sc(s) 3.26 -0.66 0.13; Sc(s) 0.93 -3.19 0.13"}, "run_times": ["a search for a fragment's poses with the learned potential PET-MAD (72 atoms): 265 s on 16 vCPUs (AMD EPYC).", "relaxations with a learned potential, and not DFT (72 atoms): 19 s on one shared H100.", "rev-vdW-DF2 relaxation of a slab, 5 runs (64 to 72 atoms): 49 to 95 s each on 16 vCPUs (AMD EPYC, Intel Xeon).", "rev-vdW-DF2 single point on a slab, with a search for lower electronic states, 4 runs (64 to 72 atoms): 26 to 571 s each on 16 vCPUs (AMD EPYC, Intel Xeon).", "r²SCAN+rVV10 single point on a slab, with a search for lower electronic states, 2 runs (64 to 72 atoms): 99 to 114 s each on 16 vCPUs (AMD EPYC).", "optB88-vdW single point on a slab, with a search for lower electronic states, 2 runs (64 to 72 atoms): 32 to 34 s each on 16 vCPUs (AMD EPYC).", "RPBE single point on a slab, with a search for lower electronic states, 2 runs (64 to 72 atoms): 34 to 48 s each on 16 vCPUs (Intel Xeon).", "rev-vdW-DF2 force constants of an adsorbate by finite differences in the DFT code, 2 runs (72 atoms): 268 to 290 s each on 16 vCPUs (AMD EPYC, Intel Xeon)."]}